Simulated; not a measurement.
{"formula": "Ni5HfO4(BO3)2", "space_group": "Pnma", "property": "refractive index and optical absorption", "method": {"name": "r²SCAN+U by independent particles, moved to HSE06's gap, without excitons, local fields, phonons or spin–orbit coupling", "program": "dft", "known_error": "We have no test on magnets, and in our tests on 54 other crystals with direct gaps over 1.2 eV, it missed the refractive index measured below the gap by 3% on average."}, "notes": ["In a magnet one shift for all transitions is crude, and those within an ion's own shell, which colour many such crystals, are missing.", "The onsets share the error of HSE06's gap. In our tests on 44 magnetic insulators of 3d metals, HSE06 missed the measured gap, mostly an edge of absorption, by 0.7 eV on average, and was usually too wide.", "Coordinates of k are in the reciprocal axes of the conventional cell.", "The remaining notes are on the crystal's structure and ground state.", "In our tests on oxides of divalent Mn or Ni, the gap in r²SCAN with a U was mostly too narrow, by up to 1.8 eV.", "r²SCAN+U can choose the wrong magnetic order, or give one to a crystal that really has none."], "structure": {"cell": {"a": 9.326, "b": 6.115, "c": 12.332}, "sites": [["Ni", "4a", 0, 0, 0], ["Ni", "4c", 0.0068, 0.25, 0.4977], ["Ni", "4c", 0.2619, 0.25, 0.386], ["Ni", "8d", 0.0009, 0.5056, 0.7169], ["Hf", "4c", 0.2397, 0.25, 0.8833], ["B", "4c", 0.2274, 0.25, 0.1439], ["B", "4c", 0.2772, 0.25, 0.6352], ["O", "4c", 0.1298, 0.25, 0.6401], ["O", "4c", 0.1517, 0.25, 0.2392], ["O", "4c", 0.1533, 0.25, 0.0451], ["O", "4c", 0.3521, 0.25, 0.7335], ["O", "4c", 0.3534, 0.25, 0.5399], ["O", "4c", 0.3752, 0.25, 0.1428], ["O", "8d", 0.1019, 0.4984, 0.8559], ["O", "8d", 0.1116, 0.5054, 0.4239]], "relaxed_in": "r²SCAN+U (U = 2.4 eV on Ni)", "starting_structure": "a measured one from the Crystallography Open Database"}, "values": {"refractive_index_at_long_wavelengths": 1.94, "electronic_permittivity": 3.78, "refractive_index_at_589_nm": 1.98, "refractive_index_at_589_nm_by_polarisation": {"along a": 2.01, "along b": 1.97, "along c": 1.96}, "birefringence_at_long_wavelengths": 0.045, "birefringence_at_589_nm": 0.05, "abbe_number": 40, "onset_of_direct_absorption_at_1_per_μm_eV": 4.94, "onset_above_band_gap_eV": 0.38, "onset_of_direct_absorption_at_10_per_μm_eV": 5.35, "direct_absorption_at_589_nm_per_μm": 0, "efficiency_of_an_ideal_solar_cell_0.5_μm_thick_by_direct_absorption_percent": 0.0}, "ground_state": {"method": "r²SCAN+U", "program": "dft", "energy_above_hull_meV_per_atom": 0, "magnetic_order": "antiferromagnetic"}, "notes_on_the_results": {"notes": ["Every transition is moved up by 1.20 eV, which makes the least direct gap 4.67 eV, as in HSE06. The band gap in HSE06 is 4.55 eV, and without phonons nothing is absorbed between the two. The calculated cell is nearly 2 copies of a smaller one, whose bands it folds together, so the least direct gap here may be an indirect gap of that smaller cell.", "The transition across r²SCAN+U's least direct gap, at the zone-boundary point k = (0.5, 0, 0) in this cell's folded zone, is forbidden or nearly so: its Kane energy 2|p|²/m is under 0.01 eV. The first transition at that point whose mean Kane energy is 1 eV or more lies 1.97 eV higher.", "Some polarisation reaches 1 per μm at 4.91 eV, and at 5.01 eV all of them do, a spread of 0.10 eV. By axis, it is first reached at 4.91 eV along a, 5.01 eV along b and 4.92 eV along c.", "Up to 12 eV, the mean ε₂, smoothed by 0.1 eV, has peaks of 3.3 at 7.8 eV and 3.3 at 10.0 eV."]}, "run_times": {"this_property": ["HSE06 single point with band energies (72 atoms, 8 k-points, bands at 2 k-points, spin-polarised): 2.0 min on 32 vCPUs (AMD EPYC).", "r²SCAN+U single point with independent-particle optics (72 atoms, 60 k-points, 30-point k-mesh for the optics, 656 bands, k·p interpolation between the k-points, spin-polarised): 6.2 min on 16 vCPUs (AMD EPYC).", "r²SCAN+U single point with independent-particle optics (72 atoms, 60 k-points, 1 k-point for the optics, 220 empty bands, spin-polarised): 11 min on 16 vCPUs (AMD EPYC).", "Together these used 5.6 vCPU-hours."]}}